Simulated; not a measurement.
{"formula": "Cs2TlBaBr5", "space_group": "Cmc2_1", "property": "orbital make-up of the electronic states", "method": {"name": "r²SCAN+rVV10, with Löwdin's projections of the states", "program": "our DFT code", "known_error": "In our tests on 61 crystals, our DFT code and VASP agreed within 0.05 eV on a centre and 1 point on a share nine times in ten, but another choice of orbitals often changes a share by 10 to 60% of itself, and typically moves a centre by 0.1 eV, or by 0.3 for an early metal's d and 0.7 for a metal's p."}, "notes": ["Our DFT code projects the states on free atoms' orbitals, made orthogonal by Löwdin's method, and our own script averages over energy, so counts and shares are approximate.", "A shell's centre is the mean energy of the middle 80% of its filled states, over all its element's atoms, and its marks are the means around their 10% and 90% points. Its count includes its share of the bonds, so a formally empty shell has one too.", "Energies are from the valence-band top, and states are counted down to −17 eV. A shell may have gaps between its marks, so its centre is a mean and needn't be a level. Weight in a distant band can pull a mark far out, and the centre too.", "The shares of the highest filled and the lowest empty state are means over any states that are degenerate with them. Those within 0.3 eV can differ, since a flatter band nearby can outweigh that state.", "The rest of the states lies in shells that aren't named, such as most elements' outer s, or in no orbital, as between the atoms. Most metals' empty p shells aren't projected on, so their neighbours' counts and shares take in part of that weight.", "The empty d shell of Ba is projected on for the shares, and not for the counts.", "The empty d shell of Cs isn't projected on, so the other atoms' shares take in part of that weight.", "The d shell of Ba is wide enough to take in part of the neighbours' states, so its weight in the filled states can be too high.", "These states are calculated without spin–orbit coupling, which would split Ba 5p, Br 4p, Cs 5p and Tl 6p.", "The remaining notes are on the crystal's structure and ground state.", "Without spin–orbit coupling, the gap in r²SCAN+rVV10 of a halide of Tl or Pb is typically about 10% too narrow.", "With spin–orbit coupling a gap in r²SCAN+rVV10 is usually too narrow, so it needn't be nearer the real one than the gap without."], "caution": "The crystal's structure or ground state is in some doubt; see the notes after the results.", "structure": {"cell": {"a": 4.916, "b": 20.855, "c": 14.607}, "sites": [["Cs", "4a", 0, 0.1019, 0], ["Cs", "4a", 0, 0.132, 0.3846], ["Tl", "4a", 0, 0.4779, 0.2226], ["Ba", "4a", 0, 0.2135, 0.6764], ["Br", "4a", 0, 0.0703, 0.6138], ["Br", "4a", 0, 0.2749, 0.0312], ["Br", "4a", 0, 0.3161, 0.3164], ["Br", "4a", 0, 0.3652, 0.6901], ["Br", "4a", 0, 0.4906, 0.9298]], "relaxed_in": "r²SCAN+rVV10", "starting_structure": "a calculated one from the Alexandria database"}, "values": {"filled_shells": {"Cs 5p": {"electrons_per_atom": 6.0, "centre_eV": -7.6, "lower_mark_eV": -7.7, "upper_mark_eV": -7.5}, "Tl 6s": {"electrons_per_atom": 2.0, "centre_eV": -3.86, "lower_mark_eV": -4.9, "upper_mark_eV": -0.3}, "Tl 6p": {"electrons_per_atom": 0.9, "centre_eV": null, "lower_mark_eV": null, "upper_mark_eV": -1.4}, "Ba 5p": {"electrons_per_atom": 6.0, "centre_eV": -12.33, "lower_mark_eV": -13.1, "upper_mark_eV": -12.2}, "Br 4p": {"electrons_per_atom": 5.7, "centre_eV": -1.96, "lower_mark_eV": -2.7, "upper_mark_eV": -1.1}}, "shares_within_0.3_eV_of_the_valence_band_top_percent": {"Br 4p": 74, "Tl 6s": 22, "Ba 5d": 1, "Tl 6p": 1, "the rest": 2}, "shares_within_0.3_eV_of_the_conduction_band_bottom_percent": {"Tl 6p": 53, "Ba 5d": 15, "Br 4p": 9, "the rest": 23}, "shares_of_the_highest_filled_state_percent": {"Br 4p": 75, "Tl 6s": 22, "Tl 6p": 1, "Ba 5d": 1, "the rest": 1}, "shares_of_the_lowest_empty_state_percent": {"Tl 6p": 70, "Br 4p": 11, "Ba 5d": 5, "the rest": 15}}, "ground_state": {"method": "r²SCAN+rVV10", "program": "our DFT code", "energy_above_hull_meV_per_atom": 77, "magnetic_order": "none"}, "notes_on_the_results": {"notes": ["Part of Tl 6p lies far down, among the s bands, which pull its lower mark down to −14.2 eV, and can pull its centre too, which comes out at −4.02 eV, so neither is given as a value.", "The highest energy at which Cs 5p holds most of the states is −7.44 eV, and the next band begins 2.45 eV above that. The highest energy at which Ba 5p holds most of the states is −12.14 eV, and the next band begins 1.80 eV above that.", "The remaining notes are on the crystal's structure and ground state.", "The crystal's relaxation moved far from the starting structure."]}, "run_times": {"this_property": ["Our DFT code, r²SCAN+rVV10 single point with density of states, 2 runs (18 atoms, 108 k-points, 576-point k-mesh for the density of states): 1.7 to 4.8 min each on 16 vCPUs.", "Of these, the runs added for the analysis of the shells (methods run: r²SCAN+rVV10) used 28 vCPU-minutes.", "Of these, the runs added for the analysis of the band edges (methods run: r²SCAN+rVV10) used 78 vCPU-minutes.", "A calculation may also rest on runs that weren't added for it."]}}